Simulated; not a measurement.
{"formula": "MgRh8", "space_group": "I4/mmm", "property": "relaxed structure and formation energy", "method": {"name": "r²SCAN", "program": "dft", "known_error": "On alloys and other crystals with few anions or none in our tests, it missed measured formation enthalpies by 0.05 eV per atom and volumes by 1.5% on average. Its competing phases and elements may have used any of our builds. Put on one zero, their energies agreed within 0.13 meV per atom in nine of ten, but about one magnetic run in fifty ended in another state."}, "notes": ["A learned potential took the relaxation's first steps, and DFT finished it. No distortion of lower symmetry was looked for, except any that an order of spins or orbitals brings, so the crystal may be unstable against one.", "The hull is built from a list of measured and predicted phases of these elements, in the same method. Most of those were relaxed by a learned potential and then loosely by DFT, which in a few left the potential's cell as it was.", "In our tests the cohesive energies of 22 transition metals missed by 0.4 eV per atom on average, and a compound carries its elements' errors in proportion.", "The states at the Fermi level are averaged over about 0.1 eV.", "A label such as Rh1 counts that element's sites, in the structure's order.", "The formation energy is relative to hcp Mg and fcc Rh.", "Our list of phases has no other structure of this formula, so none was compared.", "The calculation leaves out spin–orbit coupling, which is strong on Rh, and can change or remove the moments, and with them the order and any gap."], "caution": "Some of these results are doubtful; see the notes after them.", "structure": {"cell": {"a": 8.126, "c": 3.82}, "sites": [["Mg", "2a", 0, 0, 0], ["Rh", "8h", 0.3298, 0.3298, 0], ["Rh", "8i", 0.3346, 0, 0]], "relaxed_in": "r²SCAN", "before_relaxation": {"source": "a calculated one from the Open Quantum Materials Database", "space_group": "I4/mmm", "cell": {"a": 8.168, "c": 3.855}, "sites": [["Mg", "2a", 0, 0, 0], ["Rh", "8h", 0.3288, 0.3288, 0], ["Rh", "8i", 0.3335, 0, 0]]}}, "values": {"formation_energy_eV_per_atom": -0.056, "energy_above_hull_meV_per_atom": 78, "cohesive_energy_eV_per_atom": 5.08, "band_gap_eV": 0.0, "states_at_fermi_level_per_eV_per_atom": 1.35, "unenhanced_sommerfeld_coefficient_mJ_per_K2_per_mol_of_atoms": 3.18, "density_g_per_cm3": 11.16, "volume_Å3_per_atom": 14.01, "magnetic_order": "ferromagnetic", "kind_of_order_is_decided_in_this_method": false, "net_moment_μB_per_formula_unit": 3.21, "dimensions_of_bonding": 3, "is_polar": false, "nearest_neighbours_Å": {"Rh–Rh": 2.65, "Mg–Rh": 2.72}, "neighbours": {"Mg": "12 Rh (4 at 2.72 and 8 at 2.73 Å) [cuboctahedron]", "Rh1": "10 Rh at 2.65 to 2.77 Å and 2 Mg at 2.73 Å [cuboctahedron]", "Rh2": "11 Rh (2 at 2.68, 5 at 2.69 and 4 at 2.71 Å) and 1 Mg at 2.72 Å [cuboctahedron]"}, "shortest_distances_of_other_pairs_Å": {"Mg–Mg": 3.82}, "lowest_mixture_of_other_formulas": [{"formula": "MgRh7", "space_group": "Fm-3m", "share_of_atoms": 0.889, "formation_energy_eV_per_atom": -0.15, "structure_is_from": "Alexandria"}, {"formula": "Rh", "share_of_atoms": 0.111}], "energy_above_that_mixture_meV_per_atom": 78}, "notes_on_the_results": {"notes": ["The magnetic order is undecided, since the lowest states are too close to rank with confidence. DFT often gives a metal weak moments that the real one lacks, so this one's may not be real."]}, "run_times": {"relaxation_and_ground_state": ["The learned potential PET-MAD, first guess at the structure, which DFT may not use (9 atoms): 9 s on 4 vCPUs (AMD EPYC).", "r²SCAN single point, 22 runs: from 8 s (9 atoms, 81 k-points, spin-polarised) to 42 s (9 atoms, 320 k-points, spin-polarised, light settings) on 4 vCPUs (AMD EPYC), summing to 8.3 min.", "r²SCAN single point, 13 runs (spin-polarised, light settings): from 9 s (18 atoms, 160 k-points) to 22 s (9 atoms, 320 k-points) on 16 vCPUs (AMD EPYC), summing to 3.2 min.", "r²SCAN relaxation, 2 runs (9 atoms, 320 k-points, spin-polarised): 14 s (5 steps) and 16 s (7 steps) on 16 vCPUs (AMD EPYC).", "r²SCAN relaxation (9 atoms, 320 k-points, 5 steps): 10 s on 4 vCPUs (AMD EPYC).", "r²SCAN single point with band energies (9 atoms, 648 k-points, bands at 159 k-points, spin-polarised): 21 s on 16 vCPUs (AMD EPYC).", "Together these used 99 vCPU-minutes."]}}